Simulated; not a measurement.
{"formula": "MgSe", "space_group": "P6_3mc", "property": "point defect", "of": {"defect": "Sc on Mg's site"}, "method": {"name": "HSE06 supercell at one k-point, with the atoms held where r²SCAN+rVV10 left them after a search in PBEsol, and corrected for its size", "program": "VASP 6.6.1, with our DFT code for the band gap and the permittivities, and pydefect 0.10.1 for the correction", "known_error": "Twenty donors' levels were 0.13 eV from measured ones on average, but the eight deeper than 0.1 eV were 0.3 off and the worst 1.2."}, "notes": ["Charges from +1 to −3 were calculated, in a supercell of 48 atoms whose images lie 10.8 Å apart. There, at one mean-value k-point, away from Γ, VASP relaxed 17 defect structures with PBEsol, and then, with r²SCAN+rVV10, the best at each charge that the defect held. A relaxation stops, often at its first step in the second functional, once it is predicted to gain under 4 meV more in the first or 8 meV in the second, and that gain is counted. One that runs out of steps may have up to 50 meV left. The size correction (after Kumagai and Oba) uses a static permittivity of 6.5 to 7.0 by axis.", "Where Sc has a partly filled d or f shell, its levels are less sure, since its structures and spins are r²SCAN's, and a hybrid too can misplace such a shell.", "Only the nearest neighbours are listed, so longer bonds may be left out.", "The remaining notes are on the crystal's structure and ground state.", "A real form can lie above another if it is made at high pressure or temperature. DFT can also misrank two forms, as r²SCAN puts rutile above anatase, and hcp Co above bcc.", "The gap in r²SCAN+rVV10 is typically 20 to 30% too narrow, by our tests."], "caution": "Some of these results are doubtful; see the notes after them.", "values": {"host_band_gap_eV": 3.69, "stable_charges": [1, 0], "further_charges_may_be_stable": true, "transition_levels": [{"charges": "+1/0", "above_valence_band_eV": null, "below_conduction_band_eV": null}]}, "structure": {"cell": {"a": 4.208, "c": 6.791}, "sites": [["Mg", "2b", "1/3", "2/3", 0], ["Se", "2b", "1/3", "2/3", 0.3787]], "relaxed_in": "r²SCAN+rVV10", "starting_structure": "a calculated one from the Materials Project"}, "ground_state": {"method": "r²SCAN+rVV10", "program": "our DFT code", "energy_above_hull_meV_per_atom": 19, "magnetic_order": "none"}, "notes_on_the_results": {"notes": ["VASP then ran HSE06 on two of the defect's structures and on the perfect cell, with the atoms held. Those are the states that were stable in r²SCAN or might become so, and the hybrid hasn't tested any other charge. The valence-band top is the perfect cell's highest level, moved by r²SCAN's step from its k-point to the true top, and the gap of 3.7 eV is HSE06's by our DFT code.", "As the Fermi level rises through the gap, the defect's charge goes from +1 to 0. (+1/0) isn't settled: at a charge of 0, the study in r²SCAN, with self-interaction taken out, traps its electron, and the hybrid binds it less than that study does, and by under 0.6 eV if at all, on a structure from that study. It isn't known whether the defect can turn negative.", "Counting from the valence-band top, the study from r²SCAN+rVV10's energies, in the same gap, has (+1/0) at 2.51 eV. That study's energy at a charge of 0 isn't plain r²SCAN's, whose self-interaction tends to spread a carrier. The trapped electron's energy is taken from its orbital, as calculated in the same structure without that carrier. Not all of that study's levels are settled.", "At a charge of +1, it has 4 Se at 2.57 Å, where Mg had 4 Se at 2.57 Å.", "With self-interaction taken out, the study in r²SCAN traps an electron 1.17 eV from the conduction-band bottom, at a charge of 0. Methods can differ by half an eV or more on such a carrier, even on one structure.", "These further numbers aren't settled. A state at a charge of 0 isn't counted, since a carrier is bound less than in r²SCAN with its self-interaction taken out. If it is counted, then by HSE06's own states, at +1 and 0, (+1/0) lies 0.52 eV below the conduction-band bottom.", "No starting structure put a second electron into the first one's distortion, so a state with two may lie lower than any here, which would deepen its level or add one.", "HSE06 often makes so wide a gap too narrow, by a few tenths of an eV or, in the widest, by over 2 eV, so levels may lie further from one edge or both than is given, and one just inside the true gap may be missed.", "The remaining notes are on the crystal's structure and ground state.", "The crystal lies 19 meV per atom above another structure of this formula, a measured one (COD 9008673) in space group Fm-3m."]}, "run_times": {"this_property": ["Our DFT code, r²SCAN single point, 2 runs (4 atoms): 3 s (144 k-points) and 4 s (486 k-points) on 4 vCPUs (AMD EPYC).", "Our DFT code, r²SCAN single point with band energies, 3 runs (4 atoms): from 2 s (144 k-points, bands at 3 k-points) to 5 s (144 k-points, bands at 64 k-points) on 4 vCPUs (AMD EPYC), summing to 10 s.", "Our DFT code, HSE06 single point with band energies (4 atoms, 75 k-points, bands at 1 k-point): 11 s on 16 vCPUs (Intel Xeon).", "Our DFT code, r²SCAN DFPT Γ-point phonons, permittivity and Born charges with their ground state (4 atoms, 144 k-points, 144-point k-mesh for the field's response in a reduced basis): 48 s on 4 vCPUs (AMD EPYC).", "pydefect, finite-size charge corrections, 25 runs: 2 to 3 s each on 4 vCPUs, summing to 52 s.", "Its runs, timed or not, include those on the perfect crystal, and the semilocal search for the defect's structures."]}}